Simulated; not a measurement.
{"formula": "Y2NbPt3Ge4", "space_group": "P-4m2", "property": "Bader charges", "method": {"name": "r²SCAN, with Bader's analysis of the density", "program": "our DFT code", "known_error": "In our tests on over 100 crystals, our DFT code's and VASP's mean charges of an element differed by 0.01 e in the median, and by about 0.3 e at most, in perchlorates, where our DFT code's match a calculation with all the electrons."}, "notes": ["Sites are numbered by element in the order of the structure's list, and are given only where an element's atoms differ by 0.05 e or more.", "A Bader charge is not an oxidation state: in a salt it's usually smaller, and in an alloy it also counts how the atoms share the space.", "Our own script averages the atoms' charges, and gives any maximum of the density on a bond between two like atoms of a non-metal or metalloid to those atoms.", "Electrons between the atoms, as in an electride, count as an atom's unless the density has a maximum there.", "The values leave out spin–orbit coupling."], "caution": "The crystal's structure or ground state is in some doubt; see the notes after the results.", "structure": {"cell": {"a": 4.187, "c": 10.751}, "sites": [["Y", "2g", 0, 0.5, 0.2591], ["Nb", "1a", 0, 0, 0], ["Pt", "1b", 0.5, 0.5, 0], ["Pt", "2g", 0, 0.5, 0.6284], ["Ge", "1c", 0.5, 0.5, 0.5], ["Ge", "1d", 0, 0, 0.5], ["Ge", "2g", 0, 0.5, 0.8563]], "relaxed_in": "r²SCAN", "starting_structure": "a calculated one from the Alexandria database"}, "values": {"mean_charges_e": {"Y": 1.81, "Nb": 1.0, "Pt": -1.43, "Ge": -0.08}, "charges_of_unlike_sites_e": {"Pt1": -1.33, "Pt2": -1.48, "Ge1": 0.33, "Ge2": 0.32, "Ge3": -0.49}, "mean_basin_volumes_Å3": {"Y": 15.8, "Nb": 16.2, "Pt": 24.1, "Ge": 17.0}}, "ground_state": {"method": "r²SCAN", "program": "our DFT code", "energy_above_hull_meV_per_atom": 83, "magnetic_order": "antiferromagnetic", "kind_of_order_is_decided_in_this_method": false}, "notes_on_the_results": {"notes": ["The remaining notes are on the crystal's structure and ground state.", "The magnetic order is undecided, since the lowest states are too close to rank with confidence. Only some starts reach its moments, and DFT often gives such a metal moments that the real one lacks, so this one's may not be real.", "Spin–orbit coupling takes the ground state's density of states at the Fermi level from 0.36 to 0.43 per eV per atom."]}, "run_times": {"this_property": ["Our DFT code, r²SCAN single point with Bader charges (20 atoms, 288 k-points, spin-polarised): 68 s on 16 vCPUs (AMD EPYC)."]}}